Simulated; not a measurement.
{"formula": "K4LaNp3O12", "space_group": "C2/m", "property": "electric field gradients and quadrupole couplings", "method": {"name": "r²SCAN+U (U = 1 eV on Np)", "program": "dft", "known_error": "In our tests on 74 crystals, none a known magnet or with a U, 83 quadrupole couplings lay typically 10% from the measured ones, but small ones can be far off, and in four salts with nearly degenerate d orbitals Fe's Mössbauer splittings were mostly 1.6 to 3 times too large."}, "notes": ["The gradients are for atoms at rest. Vzz is the tensor's principal value of largest size. A coupling is the size of eQVzz/h, for the isotope's tabulated quadrupole moment Q (Stone, IAEA, INDC(NDS)-0833, 2021). A site's number counts its element's sites in the structure's order.", "Spin–orbit coupling is left out, which can move the gradients at and beside Np. In our tests it moved some heavy elements' by next to nothing, and Bi's in Bi₂Se₃ by over half.", "The gradients are those of the magnetic state, whose order, uneven filling of the orbitals or slight distortion can give a site a gradient or an asymmetry that the structure's symmetry forbids. Where it makes a site's atoms differ, the largest is given. An NQR line leaves out the hyperfine field of that order, which would split it.", "The remaining notes are on the crystal's structure and ground state.", "The ground state's moments on neptunium are the spins alone, without the orbital moments that spin–orbit coupling brings. The real moments on neptunium, and their order, may be quite different, or they may vanish.", "With spin–orbit coupling a gap in r²SCAN+U is usually too narrow, so it needn't be nearer the real one than the gap without.", "r²SCAN+U can choose the wrong magnetic order, or give one to a crystal that really has none.", "With a U, an order of the f orbitals can distort a crystal far more than it really does."], "caution": "The crystal's structure or ground state is in some doubt; see the notes after the results.", "structure": {"cell": {"a": 8.629, "b": 12.259, "c": 7.494, "beta": 125.11}, "sites": [["K", "2a", 0, 0, 0], ["K", "2b", 0, 0.5, 0], ["K", "4f", 0.25, 0.25, 0.5], ["La", "2c", 0, 0, 0.5], ["Np", "2d", 0, 0.5, 0.5], ["Np", "4e", 0.25, 0.25, 0], ["O", "4g", 0, 0.2354, 0], ["O", "4i", 0.2592, 0, 0.469], ["O", "8j", 0.1159, 0.3696, 0.7606], ["O", "8j", 0.15, 0.136, 0.7708]], "relaxed_in": "r²SCAN+U (U = 1 eV on Np)", "starting_structure": "a calculated one from the Alexandria database"}, "values": {"sites": {"K1": {"Vzz_1e21_V_per_m2": 1.73, "asymmetry": 0.64, "isotope": "39K", "quadrupole_coupling_size_MHz": 2.52, "highest_NQR_line_MHz": 1.35}, "K2": {"Vzz_1e21_V_per_m2": 1.54, "asymmetry": 0.29, "isotope": "39K", "quadrupole_coupling_size_MHz": 2.25, "highest_NQR_line_MHz": 1.14}, "K3": {"Vzz_1e21_V_per_m2": 1.34, "asymmetry": 0.56, "isotope": "39K", "quadrupole_coupling_size_MHz": 1.95, "highest_NQR_line_MHz": 1.02}, "La": {"Vzz_1e21_V_per_m2": 2.14, "asymmetry": 0.09, "Vzz_axis": "along a (towards a neighbouring O)", "isotope": "139La", "quadrupole_coupling_size_MHz": 10.7, "highest_NQR_line_MHz": 2.28}, "Np1": {"Vzz_1e21_V_per_m2": null}, "Np2": {"Vzz_1e21_V_per_m2": null}, "O1": {"Vzz_1e21_V_per_m2": 3.9, "asymmetry": 0.03, "isotope": "17O", "quadrupole_coupling_size_MHz": 2.42, "highest_NQR_line_MHz": 0.725}, "O2": {"Vzz_1e21_V_per_m2": 1.87, "asymmetry": 0.07, "isotope": "17O", "quadrupole_coupling_size_MHz": 1.16, "highest_NQR_line_MHz": 0.346}, "O3": {"Vzz_1e21_V_per_m2": 3.24, "asymmetry": 0.17, "isotope": "17O", "quadrupole_coupling_size_MHz": 2.01, "highest_NQR_line_MHz": 0.599}, "O4": {"Vzz_1e21_V_per_m2": 2.68, "asymmetry": 0.32, "isotope": "17O", "quadrupole_coupling_size_MHz": 1.66, "highest_NQR_line_MHz": 0.488}}}, "ground_state": {"method": "r²SCAN+U", "program": "dft", "energy_above_hull_meV_per_atom": 12, "magnetic_order": "antiferromagnetic"}, "notes_on_the_results": {"notes": ["In 10²¹ V/m², Vzz comes out as +11.2 (asymmetry 0.12) at Np1 and +12.6 (asymmetry 0.66) at Np2. That isn't given as a value, since the f shell may be partly filled, and this calculation can't be relied on for which of its orbitals are filled.", "The remaining notes are on the crystal's structure and ground state.", "The crystal's relaxation began in space group Im-3m with 20 atoms in the primitive cell, and didn't keep that symmetry.", "The electrons with a U may settle in several states, and this is the lowest that a search found in this cell.", "The ground state's band edges weren't searched for again with spin–orbit coupling, so its gap with that may be too wide."]}, "run_times": {"this_property": ["r²SCAN+U single point with electric field gradients (40 atoms, 54 k-points, spin-polarised): 76 s on 16 vCPUs (Intel Xeon)."]}}